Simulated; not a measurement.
{"formula": "La2B3C2", "space_group": "P2/m", "property": "plasma frequency and Fermi velocity", "method": {"name": "r²SCAN", "program": "The DFT code and BoltzTraP2 26.3.1", "known_error": "In our tests on 28 metals, its plasma frequencies missed the measured ones by 13% in the median and were mostly too high, most of all in the magnets Fe and FeSn, at 1.7 and 2.6 times the measured."}, "notes": ["BoltzTraP2 interpolated the bands from 1437 irreducible k-points. The sums over the Fermi surface are at 300 K, without spin–orbit coupling. The plasma frequency is Drude's, unscreened. All electrons are taken to have one mean free path λ, which isn't calculated. Correlations that make electrons heavier are left out.", "These are the figures of the magnetic order that is given, and can change much with that order."], "caution": "The crystal's structure or ground state is in some doubt; see the notes after the results.", "values": {"plasma_frequency_eV": 3.64, "rms_fermi_velocity_1e5_m_per_s": 4.59, "resistivity_times_mean_free_path_1e-16_ohm_m2": 18.9, "lowest_plasma_frequency_eV": 2.67, "highest_plasma_frequency_eV": 5.02, "resistivity_times_mean_free_path_along_best_axis_1e-16_ohm_m2": 10.7, "resistivity_times_mean_free_path_along_worst_axis_1e-16_ohm_m2": 30.7, "spin_polarisation_of_current_percent": -4}, "structure": {"cell": {"a": 3.887, "b": 3.874, "c": 7.253, "beta": 107.03}, "sites": [["La", "2m", 0.3133, 0, 0.7343], ["B", "1b", 0, 0.5, 0], ["B", "2n", 0.3039, 0.5, 0.4174], ["C", "2n", 0.1545, 0.5, 0.2058]], "relaxed_in": "r²SCAN", "starting_structure": "a calculated one from the Alexandria database"}, "ground_state": {"method": "r²SCAN", "program": "dft", "energy_above_hull_meV_per_atom": 35, "magnetic_order": "ferromagnetic"}, "notes_on_the_results": {"notes": ["The plasma frequency is 5.02 eV at 17° from the normal to the ab plane, 2.73 at 17° from a and 2.67 along b, with a root mean square of 3.64.", "The resistivity times λ is 10.7 × 10⁻¹⁶ Ω m² at 17° from the normal to the ab plane, 30.3 along b and 30.7 at 17° from a, with a harmonic mean of 18.9.", "The mean plasma frequency is 2.53 eV for the majority spin and 2.62 eV for the minority spin, which add in squares. In these sums the two spins have 0.15 and 0.21 states per eV and atom, with root-mean-square velocities of 4.93 and 4.34 × 10⁵ m/s. With one relaxation time, the current's spin polarisation is 4%, in favour of the minority spin.", "The remaining notes are on the crystal's structure and ground state.", "DFT often gives a metal weak moments that the real one lacks, so this one's may not be real."]}, "run_times": {"this_property": ["r²SCAN single point with band energies, 5 runs (7 atoms, 880 k-points, spin-polarised): from 14 s (bands at 218 k-points) to 50 s (bands at 1,437 k-points) on 16 vCPUs, summing to 2.2 min.", "BoltzTraP2, band interpolation and Boltzmann transport, 3 runs (7 atoms, 7 bands): from 7 s (218 irreducible k-points) to 14 s (1,437 irreducible k-points) on 4 vCPUs (AMD EPYC), summing to 29 s.", "Together these used 37 vCPU-minutes."]}}